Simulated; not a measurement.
{"formula": "Fe2RuGa", "space_group": "P4/mmm", "property": "relaxed structure and formation energy", "method": {"name": "r²SCAN", "program": "dft", "known_error": "On magnetic metals in our tests, it missed measured formation enthalpies by 0.08 eV per atom and volumes by 2% on average. Its competing phases and elements may have used any of our builds. Put on one zero, their energies agreed within 0.13 meV per atom in nine of ten, but about one magnetic run in fifty ended in another state."}, "notes": ["A learned potential took the relaxation's first steps, and DFT finished it. No distortion of lower symmetry was looked for, except any that an order of spins or orbitals brings, so the crystal may be unstable against one.", "The hull is built from a list of measured and predicted phases of these elements, in the same method. Most of those were relaxed by a learned potential and then loosely by DFT, which in a few left the potential's cell as it was.", "In our tests the cohesive energies of 22 transition metals missed by 0.4 eV per atom on average, and a compound carries its elements' errors in proportion.", "The states at the Fermi level are averaged over about 0.1 eV.", "Our list of phases has no other structure of this formula, so none was compared.", "r²SCAN puts the magnetic metals Cr, Fe and Co too low in energy beside many of their compounds, so one that has been made can seem unstable, most of all where that element is among its competing phases. In our tests, the formation energies of CoSb, Co₂P, Zr₂Co, HfCo₂, FeGe, FeSi and Cr₃Si lay about 0.1 to 0.2 eV per atom above measured ones, but those of Pt's alloys with Cr or Fe (CrPt₃, FePt, FePt₃ and Fe₃Pt) lay about as far below.", "The calculation leaves out spin–orbit coupling, which is strong on Ru, and can change or remove the moments, and with them the order and any gap.", "r²SCAN can give a metal moments that are too large, or that the real one lacks, and can choose the wrong order."], "structure": {"cell": {"a": 3.646, "c": 3.917}, "sites": [["Fe", "2e", 0, 0.5, 0.5], ["Ru", "1a", 0, 0, 0], ["Ga", "1c", 0.5, 0.5, 0]], "relaxed_in": "r²SCAN", "before_relaxation": {"source": "a calculated one from the Alexandria database", "space_group": "P4/mmm", "cell": {"a": 3.663, "c": 3.913}, "sites": [["Fe", "2e", 0, 0.5, 0.5], ["Ru", "1a", 0, 0, 0], ["Ga", "1c", 0.5, 0.5, 0]]}}, "values": {"formation_energy_eV_per_atom": -0.139, "energy_above_hull_meV_per_atom": 46, "cohesive_energy_eV_per_atom": 4.75, "band_gap_eV": 0.0, "states_at_fermi_level_per_eV_per_atom": 0.47, "unenhanced_sommerfeld_coefficient_mJ_per_K2_per_mol_of_atoms": 1.1, "density_g_per_cm3": 9.01, "volume_Å3_per_atom": 13.02, "magnetic_order": "ferromagnetic", "kind_of_order_is_decided_in_this_method": true, "net_moment_μB_per_formula_unit": 6.53, "dimensions_of_bonding": 3, "is_polar": false, "nearest_neighbours_Å": {"Fe–Fe": 2.58, "Ru–Ga": 2.58}, "neighbours": {"Fe": "4 Fe at 2.58 Å, 4 Ru at 2.68 Å and 4 Ga at 2.68 Å [cuboctahedron]", "Ru": "4 Ga at 2.58 Å and 8 Fe at 2.68 Å [cuboctahedron]", "Ga": "4 Ru at 2.58 Å and 8 Fe at 2.68 Å [cuboctahedron]"}, "shortest_distances_of_other_pairs_Å": {"Ru–Ru": 3.65, "Ga–Ga": 3.65}, "lowest_mixture_of_other_formulas": [{"formula": "Fe", "share_of_atoms": 0.417}, {"formula": "Ru2FeGa", "space_group": "Fm-3m", "share_of_atoms": 0.333, "formation_energy_eV_per_atom": -0.226, "structure_is_from": "the Materials Project"}, {"formula": "RuGa2", "space_group": "Fddd", "share_of_atoms": 0.25, "formation_energy_eV_per_atom": -0.439, "structure_is_from": "the Materials Project"}], "energy_above_that_mixture_meV_per_atom": 46}, "notes_on_the_results": {"notes": ["The formation energy is relative to ferromagnetic bcc Fe, hcp Ru and α-Ga."]}, "run_times": {"relaxation_and_ground_state": ["The learned potential PET-OMat, first guess at the structure, which DFT may not use (4 atoms): 11 s on 4 vCPUs (AMD EPYC).", "r²SCAN single point, 17 runs: from 7 s (4 atoms, 588 k-points, light settings) to 38 s (16 atoms, 160 k-points, spin-polarised, light settings) on 4 vCPUs (Intel Xeon), summing to 5.4 min.", "r²SCAN single point (16 atoms, 972 k-points, spin-polarised): 33 s on 16 vCPUs (Intel Xeon).", "r²SCAN relaxation (4 atoms, 686 k-points, spin-polarised, 5 steps): 18 s on 4 vCPUs (Intel Xeon).", "r²SCAN relaxation, 4 runs (spin-polarised): from 10 s (8 atoms, 384 k-points, 5 steps) to 19 s (16 atoms, 196 k-points, 5 steps) on 16 vCPUs (Intel Xeon), summing to 59 s.", "r²SCAN single point (4 atoms, 588 k-points, spin-polarised, light settings): 31 s on 4 vCPUs (Intel Xeon).", "r²SCAN single point with band energies (4 atoms, 3,888 k-points, bands at 354 k-points, spin-polarised): 12 s on 16 vCPUs (Intel Xeon).", "Together these used 53 vCPU-minutes."]}}